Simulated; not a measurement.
{"reaction": "[Hf(OH)₆]²⁻ + C₂H₄O₃ ⇌ [Hf(C₂H₂O₃)(OH)₄]²⁻ + 2 H₂O", "what": "Exchange of hydroxide, oxide or water for C₂H₄O₃, to give Hf(IV) with 1 × glycolate, at a net charge of −2", "ligand": {"name": "glycolate", "as_a_neutral_molecule": "C₂H₄O₃", "SMILES_without_its_movable_protons,_and_with_its_donors_numbered": "[O-:1]CC([O-:2])=[O:3]"}, "about": "An equilibrium in water at 25 °C and infinite dilution, of the sort that decides what wet etches, cleans and polishes dissolve and keep in solution. A complex here has one central atom, and is given in its lowest form found, with whatever number of bound waters that has. Ions and ligands are crossed to fill series, so many of these species would really precipitate, polymerise or react further, or form too slowly to be seen, and none of that is considered.", "series": ["Exchange of hydroxide, oxide or water for C₂H₄O₃, to give M(IV) with 1 × glycolate, at a net charge of −2", "Exchange of hydroxide, oxide or water for L, with a charge of 0, to give Hf(IV) with 1 × L, at a net charge of −2", "Exchange of hydroxide, oxide or water for C₂H₄O₃, to give Hf(IV) with n × glycolate, at a net charge of −2", "Exchange of hydroxide, oxide or water for C₂H₄O₃, to give Hf(IV) with 1 × glycolate, at a net charge of q"], "method": {"solvent": "There are two models of the water, both inside a continuum. The fuller one gives each solute 12 explicit outer waters, beyond any that are bound to its centre. The other has no outer waters. The continuum has no hydrogen bonds, and hydrates small or highly charged ions too weakly, so without outer waters a reaction that neutralises charge is often too favourable by many powers of ten.", "structures": "The learned potential OrbMol-v2, with a cheap continuum and corrections from DFT, searched the number of bound waters, the donors, the protons' places, the shape and the conformation. The lowest forms were then relaxed in B3LYP-D4 by PySCF, in C-PCM water with SMD's radii, with def2-SVP on H to F, def2-TZVP on heavier atoms (less the main groups' f functions), and diffuse functions on N, chalcogens and halogens. They were ranked by their free energy in ωB97M-V, the main method, less 8 kJ/mol for each bound water, which is our estimate of its gain from outer waters. The lowest was given outer waters, as were any close second and any likely form with one or two more bound waters, which may last only among outer ones. The lowest of those was then taken, by that method and the potential's vibrations, or by DFT's own where those were in doubt. It's used in every method. The model with no outer waters uses the form from which that cluster was begun, which needn't be its own lowest. Except under its clusters, a species is described below as it is with no outer waters.", "outer_waters": "The learned potential searched about 250 arrangements of the outer waters on that form, and B3LYP-D4 relaxed the whole of the likeliest cluster in which the solute keeps its protons and ligands. Its vibrations are from one-sided differences of DFT's forces, less the potential's estimate of their anharmonic error. A solute X has the chemical potential of X(H₂O)₁₂, less that of (H₂O)₁₂ at a twelfth of the liquid's concentration. One minimum so stands for the liquid's many arrangements. Bound waters may come off as it relaxes, which leaves more than 12 outer ones, and those further ones are subtracted at water's own chemical potential. The solute's conformation isn't searched again among the waters, so it may keep an inner hydrogen bond that they would really open. A free ligand, or an ion with only water's ligands, usually has the mean of two or three independent searches. Any CCSD(T) value with outer waters is ωB97M-V's, plus what CCSD(T) changes in the reaction without them, in which each proton is for this counted as H₃O⁺ less H₂O. There is none if a species has another form among the waters.", "free_energies": "All methods share the terms for nuclear motion: a rigid rotor with B3LYP-D4's unscaled harmonic vibrations, from differences of its forces, with Grimme's free-rotor entropy for modes under about 100 cm⁻¹. Small imaginary wavenumbers, which waters' nearly free turns often give, count as real. The terms include the spin's multiplicity and the symmetry number, which for a complex and its clusters is that of its donors on the nearest ideal polyhedron, halved if it's chiral and its ligand isn't. A linear complex has the whole molecule's, if that is larger. Other forms, conformers and orbital degeneracy aren't counted. Solutes are at 1 mol/L, and water is the pure liquid.", "stand_ins": "So it searched again, with a closed-shell element standing in for the centre, for the forms and outer waters of [Hf(OH)₆]²⁻, and for the forms and outer waters of [Hf(C₂H₂O₃)(OH)₄]²⁻. DFT relaxed both results with the real element, and the second was taken if it was clearly lower or a new form.", "energies": "Final energies are single points by PySCF, in the def2-TZVPD basis with density fitting, in SMD's continuum of water at 25 °C, with SMD18's radii for Br and I and at least 2 Å for each metal. Elements past Kr have def2's scalar-relativistic core potentials, and there is no other relativity, no spin–orbit coupling and no counterpoise correction. The second continuum is C-PCM, with 1.2 times the van der Waals radii (1.32 Å for H, and at least 2.4 Å for metals) and no surface tensions. The values in a vacuum are on the same structures. There most ions with two or more negative charges don't bind their last electrons, which only the basis holds in. CCSD(T) is a composite estimate of its basis limit in a vacuum, with ωB97M-V's solvation energy added: Hartree–Fock in quadruple zeta, MP2's correlation extrapolated from triple and quadruple zeta (both by PySCF), and Psi4's DLPNO-CCSD(T) less its local MP2 in triple zeta, with its normal cut-offs, but for a tight one on pairs and looser ones on triples. The bases are jun-cc-pV(n+d)Z for H, B to F and Al to Cl, cc-pwCVnZ for the d block, and aug-cc-pwCVnZ less its highest diffuse shell for the heavier p block, with core potentials from Cu on. The d block's outer cores and the heavier p block's d shells are correlated, and other cores are frozen. On 14 small reactions of ours, the local approximation was 0.014 eV (0.6% of their mean size) from canonical CCSD(T) on average, and at most 0.04 eV (3%), and bound every complex a little too weakly.", "water": "With outer waters, a water molecule's chemical potential is the step from (H₂O)₁₂ to (H₂O)₁₃, by the means of about 16 searches of each. Without them, it's that of one molecule in the continuum, at 55.34 mol/L.", "properties": "Charges, spins and Wiberg's bond orders are of ωB97M-V's orbitals in SMD, in intrinsic atomic orbitals that are built on the free atoms' Hartree–Fock orbitals. The frontier levels are that calculation's too, where the lowest empty one is often a diffuse state, and the dipole is about the centre of mass.", "tests": "Of 464 species that were searched again with twice the starts, 13 came out over 14 kJ/mol lower with outer waters, which is 2.5 powers of ten in a constant, and 13 as much higher. The largest fall was 25 kJ/mol. Of 925 searches of outer waters on ions that had several, 1 ended over 25 kJ/mol above their middle one, or the lower of two. Such a stray is left out, but wouldn't be noticed in a complex with a ligand, which nearly always has only one. In 189 reactions with no outer waters, ωB97M-V/def2-QZVPPD was 2.9 kJ/mol from the main method on average (4.2% of their free energies' mean size). In 189 reactions with no outer waters, ωB97M-V by Psi4 was 0.9 kJ/mol from the main method on average (1.3% of their free energies' mean size).", "runs": "The runs below include those on rival forms, whose warnings needn't apply to the forms that are used."}, "doubts": ["Some of these results are doubtful; see the notes after them."], "results": [{"model": "with 12 outer waters", "equation": "[Hf(OH)₆]²⁻ + C₂H₄O₃ ⇌ [Hf(C₂H₂O₃)(OH)₄]²⁻ + 2 H₂O", "known_error": "We found too few measured constants of this sort to check it. As a rough guide, this is the check of our binding constants. Against 553 binding constants that were measured, or follow from measured constants, ωB97M-V's values with 12 outer waters were 2.5 powers of ten off on average (50% of their mean size), with a mean error of +1.8.", "scatter": "Independent searches of one solute's outer waters scatter by about 6 kJ/mol, which here is a standard deviation of about 1.3 in the value.", "log₁₀ K of exchange": {"ωB97M-V": 11.1, "PBE0-D3(BJ)": 11.6, "r²SCAN-D4": 10.3, "CCSD(T)": 11.6}, "agreement": "The 4 methods agree in sign, and span 1.3, or 12% of ωB97M-V's value. They share the structures and the model of the water, whose errors aren't in that spread."}, {"model": "with no outer waters", "equation": "[Hf(OH)₆]²⁻ + C₂H₄O₃ ⇌ [Hf(C₂H₂O₃)(OH)₄]²⁻ + 2 H₂O", "known_error": "We found too few measured constants of this sort to check it. As a rough guide, this is the check of our binding constants. Against 553 binding constants that were measured, or follow from measured constants, ωB97M-V's values with no outer waters were 9.3 powers of ten off on average (185% of their mean size), with a mean error of +9.3.", "log₁₀ K of exchange": {"ωB97M-V": 14.4, "PBE0-D3(BJ)": 15.1, "r²SCAN-D4": 14.7, "LC-ωPBE-D3(BJ)": 15.0, "CCSD(T)": 14.9}, "agreement": "The 5 methods agree in sign, and span 0.7, or 5% of ωB97M-V's value. They share the structures and the model of the water, whose errors aren't in that spread.", "in_another_continuum": {"ωB97M-V in C-PCM": 15.9}}], "free_energy's_parts_kJ_per_mol": {"ωB97M-V energy in a vacuum": -142.0, "ωB97M-V SMD solvation": 75.8, "B3LYP-D4 nuclear motion, with spin and symmetry": -16.0, "total with no outer waters": -82.1, "ωB97M-V change to the model with outer waters": 19.0, "total with 12 outer waters": -63.1}, "species": [{"species": "[Hf(OH)₆]²⁻", "spin": "singlet", "coordination_number": 6, "shape": "octahedral", "bonds_to_the_centre": [{"donor": "OH", "B3LYP-D4_lengths_Å": [2.108, 2.112, 2.114, 2.118, 2.126, 2.126], "ωB97M-V_bond_orders": [0.65, 0.64, 0.63, 0.62, 0.61, 0.61]}], "ωB97M-V_charges_e": {"Hf": 1.63, "OH, on average": -0.6}, "most_positive_proton": {"on": "O", "ωB97M-V_charge_e": 0.374, "B3LYP-D4_bond_length_Å": 0.967}, "ωB97M-V_levels_eV": {"highest filled": -9.742, "lowest empty": 0.902}, "ωB97M-V_dipole_D": 4.45, "ωB97M-V_SMD_solvation_energy_kJ_per_mol": -929.7, "CCSD_T1_diagnostic": 0.016, "B3LYP-D4_zero_point_energy_kJ_per_mol": 187.4, "B3LYP-D4_symmetric_stretch_of_the_bonds_to_the_centre_cm⁻¹": 537, "symmetry_number": 24, "searched": {"relaxations by the learned potential": 528, "constitutions ranked by DFT": 17, "forms that DFT began to relax": 11}, "its_clusters_with_outer_waters": [{"hydrogen_bonds_given_to_the_outer_waters": 6, "hydrogen_bonds_taken_from_them": 11, "ωB97M-V_charge_on_them_e": -0.8, "B3LYP-D4_bonds_to_the_centre_Å": {"OH": [2.093, 2.116, 2.118, 2.132, 2.136, 2.139]}, "ωB97M-V_chemical_potential_less_that_with_no_outer_waters_kJ_per_mol": -43.4}, {"hydrogen_bonds_given_to_the_outer_waters": 4, "hydrogen_bonds_taken_from_them": 11, "ωB97M-V_charge_on_them_e": -0.84, "B3LYP-D4_bonds_to_the_centre_Å": {"OH": [2.063, 2.105, 2.118, 2.138, 2.14, 2.162]}, "ωB97M-V_chemical_potential_less_that_with_no_outer_waters_kJ_per_mol": -56.5}, {"hydrogen_bonds_given_to_the_outer_waters": 4, "hydrogen_bonds_taken_from_them": 11, "ωB97M-V_charge_on_them_e": -0.83, "B3LYP-D4_bonds_to_the_centre_Å": {"OH": [2.102, 2.112, 2.114, 2.127, 2.134, 2.139]}, "ωB97M-V_chemical_potential_less_that_with_no_outer_waters_kJ_per_mol": -53.1}]}, {"species": "C₂H₄O₃", "spin": "singlet", "the_ligands'_movable_protons_are_on": {"alcohol O": 1, "carboxyl O": 1}, "most_positive_proton": {"on": "O", "ωB97M-V_charge_e": 0.424, "B3LYP-D4_bond_length_Å": 0.982}, "ωB97M-V_most_negative_donor's_charge_e": -0.62, "ωB97M-V_levels_eV": {"highest filled": -10.455, "lowest empty": 0.948}, "ωB97M-V_dipole_D": 5.84, "ωB97M-V_SMD_solvation_energy_kJ_per_mol": -55.4, "CCSD_T1_diagnostic": 0.0144, "B3LYP-D4_zero_point_energy_kJ_per_mol": 174.5, "symmetry_number": 1, "searched": {"relaxations by the learned potential": 132, "constitutions ranked by DFT": 1, "forms that DFT began to relax": 4}, "its_clusters_with_outer_waters": [{"hydrogen_bonds_given_to_the_outer_waters": 2, "hydrogen_bonds_taken_from_them": 3, "ωB97M-V_charge_on_them_e": 0.04, "ωB97M-V_chemical_potential_less_that_with_no_outer_waters_kJ_per_mol": 9.9}, {"hydrogen_bonds_given_to_the_outer_waters": 2, "hydrogen_bonds_taken_from_them": 3, "ωB97M-V_charge_on_them_e": 0.03, "ωB97M-V_chemical_potential_less_that_with_no_outer_waters_kJ_per_mol": 11.9}, {"hydrogen_bonds_given_to_the_outer_waters": 2, "hydrogen_bonds_taken_from_them": 4, "ωB97M-V_charge_on_them_e": 0.0, "ωB97M-V_chemical_potential_less_that_with_no_outer_waters_kJ_per_mol": 14.1}]}, {"species": "[Hf(C₂H₂O₃)(OH)₄]²⁻", "spin": "singlet", "coordination_number": 6, "shape": "distorted octahedral", "opposite_each_other": ["OH and OH", "OH and alcohol O of C₂H₂O₃", "OH and carboxyl O of C₂H₂O₃"], "bonds_to_the_centre": [{"donor": "alcohol O of C₂H₂O₃", "B3LYP-D4_lengths_Å": [2.085], "ωB97M-V_bond_orders": [0.65]}, {"donor": "carboxyl O of C₂H₂O₃", "B3LYP-D4_lengths_Å": [2.268], "ωB97M-V_bond_orders": [0.37]}, {"donor": "OH", "B3LYP-D4_lengths_Å": [2.071, 2.091, 2.092, 2.096], "ωB97M-V_bond_orders": [0.71, 0.67, 0.67, 0.66]}], "ωB97M-V_charges_e": {"Hf": 1.63, "C₂H₂O₃": -1.33, "OH, on average": -0.57}, "most_positive_proton": {"on": "O", "ωB97M-V_charge_e": 0.381, "B3LYP-D4_bond_length_Å": 0.967}, "ωB97M-V_levels_eV": {"highest filled": -9.32, "lowest empty": 0.91}, "ωB97M-V_dipole_D": 5.87, "ωB97M-V_SMD_solvation_energy_kJ_per_mol": -847.7, "CCSD_T1_diagnostic": 0.0164, "B3LYP-D4_zero_point_energy_kJ_per_mol": 240.1, "symmetry_number": 1, "searched": {"relaxations by the learned potential": 352, "constitutions ranked by DFT": 51, "forms that DFT began to relax": 18}, "B3LYP-D4_harmonic_wavenumbers_cm⁻¹": "55 73 79 105 109 140 148 151 177 194 201 212 225 238 264 314 379 407 435 444 458 481 521 527 538 551 571 715 923 1021 1134 1244 1335 1389 1432 1614 2972 3008 3831 3833 3844 3845", "B3LYP-D4_atoms_Å": "Hf 0.000 0.000 0.000; O -1.227 1.172 -1.212; C -1.563 2.485 -0.892; C -0.892 2.933 0.411; O -0.156 2.042 0.974; O -1.074 4.082 0.856; H -1.258 3.200 -1.682; H -2.657 2.617 -0.759; O -0.153 -1.695 -1.180; O 1.249 -0.543 1.593; O 1.758 0.598 -0.961; O -1.619 -0.662 1.147; H -1.514 -1.175 1.958; H 0.836 -0.783 2.433; H 0.495 -1.814 -1.887; H 2.631 0.361 -0.621", "its_clusters_with_outer_waters": [{"hydrogen_bonds_given_to_the_outer_waters": 3, "hydrogen_bonds_taken_from_them": 10, "ωB97M-V_charge_on_them_e": -0.7, "B3LYP-D4_bonds_to_the_centre_Å": {"alcohol O of C₂H₂O₃": [2.126], "carboxyl O of C₂H₂O₃": [2.224], "OH": [2.05, 2.08, 2.113, 2.115]}, "ωB97M-V_chemical_potential_less_that_with_no_outer_waters_kJ_per_mol": -38.1}], "the_first_cluster's_B3LYP-D4_atoms_Å": "Hf 0.000 0.000 0.000; O -1.238 0.825 -1.518; C -1.552 2.191 -1.528; C -0.827 2.927 -0.405; O -0.116 2.191 0.368; O -0.951 4.161 -0.279; H -1.271 2.669 -2.484; H -2.637 2.362 -1.392; O -0.135 -1.936 -0.749; O 1.168 -0.181 1.675; O 1.771 0.319 -1.110; O -1.684 -0.352 1.228; H -2.545 -0.376 0.788; H 0.896 -0.326 2.601; H 0.391 -2.126 -1.544; H 2.598 0.318 -0.595; O -1.721 1.164 3.510; H -1.761 0.669 2.654; H -1.053 0.662 4.012; O -2.683 -2.933 -1.018; H -3.100 -2.145 -1.435; H -1.748 -2.635 -0.900; O 0.429 5.311 1.796; H -0.068 4.895 1.049; H 0.223 6.255 1.733; O -3.515 -0.535 -2.204; H -3.356 -0.715 -3.157; H -2.698 -0.052 -1.920; O 1.663 -1.502 -3.061; H 1.844 -0.820 -2.351; H 2.511 -1.669 -3.497; O 0.298 -3.864 1.093; H -0.103 -4.674 0.743; H 0.161 -3.181 0.380; O -2.697 -1.045 -4.853; H -1.824 -0.626 -4.632; H -3.085 -0.475 -5.534; O 1.647 2.137 -3.133; H 0.965 1.684 -3.661; H 1.744 1.532 -2.353; O -0.400 0.131 -3.997; H -0.715 0.365 -3.083; H 0.329 -0.509 -3.830; O 3.748 0.188 1.101; H 2.814 0.016 1.412; H 4.178 -0.680 1.110; O 0.226 -0.801 4.307; H -0.315 -1.529 3.900; H 0.787 -1.221 4.975; O -1.349 -2.476 2.874; H -1.545 -1.716 2.262; H -0.779 -3.062 2.326"}], "notes_on_the_results": {"doubts": ["[Hf(OH)₆]²⁻: In a cluster with outer waters: It has an imaginary wavenumber of 114i cm⁻¹, which was counted as real, so it may not be a minimum."]}, "run_times": ["a search by a learned potential (OrbMol-v2, with a cheap continuum), with single points by B3LYP-D4 in C-PCM water in PySCF, 3 runs (3 to 13 atoms): 18 to 132 s each on 8 vCPUs (AMD EPYC).", "relaxation of the likeliest forms by B3LYP-D4 in C-PCM water, in PySCF, 5 runs (13 to 22 atoms): 139 to 707 s each on 8 vCPUs (AMD EPYC).", "a search by a learned potential (OrbMol-v2, with a cheap continuum), with single points and forces by B3LYP-D4 in C-PCM water in PySCF, 2 runs (19 to 25 atoms): 246 to 878 s each on 8 vCPUs (AMD EPYC).", "a search by a learned potential (OrbMol-v2, with a cheap continuum and a closed-shell stand-in for the centre), with single points by B3LYP-D4 in C-PCM water in PySCF (13 atoms): 66 s on 8 vCPUs (Intel Xeon).", "a search by a learned potential (OrbMol-v2, with a cheap continuum and a closed-shell stand-in for the centre), with single points and forces by B3LYP-D4 in C-PCM water in PySCF, 2 runs (19 to 25 atoms): 197 to 584 s each on 8 vCPUs (AMD EPYC).", "relaxation of the likeliest forms by B3LYP-D4 in C-PCM water, in PySCF, 2 runs (3 to 9 atoms): 17 to 101 s each on 4 vCPUs (AMD EPYC).", "vibrations by B3LYP-D4 in C-PCM water, in PySCF, 2 runs (3 to 9 atoms): 5 to 74 s each on 4 vCPUs (AMD EPYC).", "def2-TZVPD single points in PySCF, in four functionals in SMD water, and in ωB97M-V also in C-PCM and a vacuum, 12 runs (3 to 19 atoms): 11 to 748 s each on 4 vCPUs (AMD EPYC).", "vibrations by B3LYP-D4 in C-PCM water, in PySCF, 2 runs (13 to 16 atoms): 157 to 272 s each on 16 vCPUs (Intel Xeon).", "a search for forms with more bound waters by a learned potential (OrbMol-v2, with a cheap continuum), with single points by B3LYP-D4 in C-PCM water in PySCF, 2 runs (19 to 22 atoms): 61 to 66 s each on 8 vCPUs (AMD EPYC, Intel Xeon).", "a search of outer waters by a learned potential (OrbMol-v2, with a cheap continuum), 7 runs (45 to 52 atoms): 453 to 1,081 s each on 32 vCPUs (AMD EPYC, Intel Xeon).", "relaxation with outer waters by B3LYP-D4 in C-PCM water, in PySCF, 11 runs (45 to 52 atoms): 409 to 1,129 s each on 16 vCPUs (AMD EPYC, Intel Xeon).", "a search of outer waters by a learned potential (OrbMol-v2, with a cheap continuum), with a closed-shell stand-in for the centre, 4 runs (49 to 52 atoms): 694 to 1,255 s each on 32 vCPUs (AMD EPYC, Intel Xeon).", "vibrations with outer waters by B3LYP-D4 in C-PCM water, in PySCF, 11 runs (45 to 52 atoms): 1,106 to 2,992 s each on 32 vCPUs (AMD EPYC, Intel Xeon).", "def2-TZVPD single points in PySCF, in three functionals in SMD water, 6 runs (45 to 49 atoms): 509 to 951 s each on 16 vCPUs (AMD EPYC, Intel Xeon).", "def2-TZVPD single points in PySCF, in three functionals in SMD water (52 atoms): 852 s on 32 vCPUs (Intel Xeon)."]}